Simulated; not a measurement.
{"formula": "SrAu11Ga", "space_group": "C2/m", "property": "Bader charges", "method": {"name": "r²SCAN, with Bader's analysis of the density", "program": "our DFT code", "known_error": "In our tests on over 100 crystals, our DFT code's and VASP's mean charges of an element differed by 0.01 e in the median, and by about 0.3 e at most, in perchlorates, where our DFT code's match a calculation with all the electrons."}, "notes": ["Sites are numbered by element in the order of the structure's list, and are given only where an element's atoms differ by 0.05 e or more.", "A Bader charge is not an oxidation state: in a salt it's usually smaller, and in an alloy it also counts how the atoms share the space.", "Our own script averages the atoms' charges, and gives any maximum of the density on a bond between two like atoms of a non-metal or metalloid to those atoms.", "Electrons between the atoms, as in an electride, count as an atom's unless the density has a maximum there.", "The values leave out spin–orbit coupling."], "structure": {"cell": {"a": 5.509, "b": 13.277, "c": 7.109, "beta": 106.5}, "sites": [["Sr", "2a", 0, 0, 0], ["Au", "2c", 0, 0, 0.5], ["Au", "4e", 0.25, 0.25, 0], ["Au", "8j", 0.073, 0.3935, 0.2231], ["Au", "8j", 0.1331, 0.1791, 0.349], ["Ga", "2d", 0, 0.5, 0.5]], "relaxed_in": "r²SCAN", "starting_structure": "a calculated one from the Alexandria database"}, "values": {"mean_charges_e": {"Sr": 1.52, "Au": -0.21, "Ga": 0.77}, "charges_of_unlike_sites_e": {"Au1": -0.29, "Au2": -0.14, "Au3": -0.28, "Au4": -0.15}, "mean_basin_volumes_Å3": {"Sr": 18.1, "Au": 19.9, "Ga": 12.4}}, "ground_state": {"method": "r²SCAN", "program": "our DFT code", "energy_above_hull_meV_per_atom": 7, "magnetic_order": "none"}, "run_times": {"this_property": ["Our DFT code, r²SCAN single point with Bader charges (13 atoms, 420 k-points): 36 s on 16 vCPUs (AMD EPYC)."]}}